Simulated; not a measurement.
{"formula": "BaCa(CO3)2", "space_group": "P321", "property": "point defect", "of": {"defect": "interstitial H"}, "method": {"name": "DD-RSH-CAM supercell at one k-point, with the atoms held where r²SCAN left them after a search in PBEsol, and corrected for its size", "program": "VASP 6.6.1, with our DFT code for the band gap and the permittivities, and pydefect 0.10.1 for the correction", "known_error": "Hydrogen's levels were 0.13 eV from measured ones on average in eight semiconductors, though in wide gaps it came out deep where a shallow state is also seen."}, "notes": ["Charges from +1 to −1 were calculated, in a supercell of 90 atoms whose images lie 10.6 Å apart. There, at one mean-value k-point, away from Γ, VASP relaxed eleven defect structures with PBEsol, and then, with r²SCAN, the best at each charge that the defect held. A relaxation stops, often at its first step in the second functional, once it is predicted to gain under 4 meV more in the first or 8 meV in the second, and that gain is counted. One that runs out of steps may have up to 50 meV left. The size correction (after Kumagai and Oba) uses a static permittivity of 7.0 to 7.9 by axis.", "Only its likeliest places were calculated, so a lower one may have been missed. Only the nearest neighbours are listed, so longer bonds may be left out.", "In our tests on nine oxides of Zn, Cd or main-group metals, DD-RSH-CAM's gap was always wider than the measured one, by 0.7 eV on average. So this gap may be too wide, and levels may lie nearer one edge or both than is given.", "The remaining notes are on the crystal's structure and ground state.", "The gap in r²SCAN is typically 20 to 30% too narrow, by our tests."], "caution": "Some of these results are doubtful; see the notes after them.", "structure": {"cell": {"a": 8.69, "c": 6.125}, "sites": [["Ba", "3e", 0.3122, 0, 0], ["Ca", "3f", 0.6387, 0, 0.5], ["C", "2c", 0, 0, 0.2656], ["C", "2d", "1/3", "2/3", 0.1833], ["C", "2d", "1/3", "2/3", 0.6439], ["O", "6g", 0.0051, 0.8547, 0.2593], ["O", "6g", 0.1791, 0.6539, 0.1807], ["O", "6g", 0.1902, 0.5139, 0.6401]], "relaxed_in": "r²SCAN", "starting_structure": "a measured one from the Crystallography Open Database"}, "values": {"host_band_gap_eV": 8.99, "stable_charges": [1, -1], "transition_levels": [{"charges": "+1/-1", "above_valence_band_eV": 5.52, "below_conduction_band_eV": 3.47}]}, "ground_state": {"method": "r²SCAN", "program": "our DFT code", "energy_above_hull_meV_per_atom": 0, "magnetic_order": "none"}, "notes_on_the_results": {"notes": ["VASP then ran DD-RSH-CAM on three of the defect's structures and on the perfect cell, with the atoms held. Those are the states that were stable in r²SCAN or might become so, and the hybrid hasn't tested any other charge. The valence-band top is the perfect cell's highest level, moved by r²SCAN's step from its k-point to the true top, and the gap of 9.0 eV is DD-RSH-CAM's by our DFT code. DD-RSH-CAM's share of exact exchange falls from 100% at short range to 37% at long range, which is the inverse of the crystal's electronic permittivity, and is half way between at 0.3 Å.", "As the Fermi level rises through the gap, the defect's charge goes from +1 to −1. (+1/−1) lies 5.52 eV above the valence-band top and 3.47 eV below the conduction-band bottom. It takes more than one electron at once (negative U), and there the charge 0 lies 1.45 eV higher.", "Counting from the valence-band top, the study from r²SCAN's energies, in HSE06's gap of 6.1 eV, has (+1/−1) at 3.43 eV. That puts (+1/−1) 2.67 eV below HSE06's conduction-band bottom.", "At a charge of +1, it has 1 O at 1.01 Å. At a charge of −1, it has 1 C at 1.09 Å.", "At a charge of −1, DD-RSH-CAM leaves a force of 1.0 eV/Å, net of any in the perfect cell, on an atom, so that state might gain up to some tenths of an eV by relaxing.", "Another form of this crystal is 3 meV per atom lower, so this one may be unstable to a distortion that this supercell can't hold."]}, "run_times": {"this_property": ["Our DFT code, r²SCAN DFPT permittivity and Born charges with their ground state (30 atoms, 36 k-points, further k-points of its own for the field's response): 24 s on 16 vCPUs (AMD EPYC).", "Our DFT code, RPA@r²SCAN dielectric matrix at one q-point with its ground state (30 atoms, 2 k-points, 1,671 empty bands, 150 eV screening cutoff): 65 s on 16 vCPUs (AMD EPYC).", "Our DFT code, DD-RSH-CAM single point (30 atoms, 18 k-points): 83 s on 16 vCPUs (AMD EPYC).", "Our DFT code, r²SCAN single point (30 atoms, 36 k-points): 22 s on 4 vCPUs (AMD EPYC).", "Our DFT code, HSE06 single point (30 atoms, 18 k-points): 71 s on 16 vCPUs (AMD EPYC).", "Our DFT code, r²SCAN single point with band energies (30 atoms, 60 k-points, bands at 4 k-points): 23 s on 4 vCPUs (AMD EPYC).", "Our DFT code, r²SCAN DFPT Γ-point phonons, permittivity and Born charges with their ground state (30 atoms, 36 k-points, further k-points of its own for the field's response): 93 s on 16 vCPUs (AMD EPYC).", "pydefect, finite-size charge corrections, 14 runs: 2 to 3 s each on 4 vCPUs, summing to 30 s.", "Its runs, timed or not, include those on the perfect crystal, and the semilocal search for the defect's structures."]}}